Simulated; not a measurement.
{"material": "A free film of monoclinic (P2₁/c) HfO2 with (110) faces, 8 layers of cations thick, at its crystal's own lattice, with 1 × (O replaced by 2 F) on each face of the cell", "series": ["A free film of monoclinic (P2₁/c) HfO2 with (110) faces, 8 layers of cations thick, at its crystal's own lattice, with both faces ended alike. What changes is the ending.", "A free film of HfO2 with faces that come from the fluorite cube's {110}, 8 layers of cations thick, at its crystal's own lattice, with 1 × (O replaced by 2 F) on each face of the cell. What changes is the phase and its face.", "A free film of a compound in the phase monoclinic (P2₁/c) with (110) faces, 8 layers of cations thick, at its crystal's own lattice, with 1 × (O replaced by 2 F) on each face of the cell. What changes is the compound.", "A free film of monoclinic (P2₁/c) HfO2 with (110) faces, 8 layers of cations thick, at its crystal's own lattice, with n × (O replaced by 2 F) on each face of the cell. What changes is the number n."], "method": "Plane-wave PAW DFT in VASP 6.6.1, with static nuclei and a 600 eV cutoff, on a neutral periodic film of Hf16O30F4 with 14 Å of vacuum and a dipole correction. It was cut from the crystal's r²SCAN+rVV10 structure (indexed on a cell of 5.087, 5.183 and 5.249 Å at 90.0°, 99.3° and 90.0°), with a face of 5.249 × 7.262 Å at 96.5°. Energies are on a 2×1 k-mesh that is shifted off Γ. Levels are on a 2×2 one with Γ, which can miss a band's edge, and so are HSE06's energies, as differences from r²SCAN+rVV10's. One-shot HSE06 is HSE06's energy and levels on r²SCAN+rVV10's orbitals, without self-consistency. There is no vibrational energy, substrate or electrode. The learned potential PET-MAD, with an electrostatic term of ours, relaxed 572 arrangements of a face on 2 cuts of the crystal, with the inside held, and then 40 whole films. With its steps, r²SCAN+rVV10 relaxed 1 structure. No larger cell was searched, and no other phase unless the film fell into it. Every atom was free, with no symmetry. The other functionals' values are single points on that structure and on its crystal's. By our own marks, a film keeps its phase if at most a twentieth of its middle layers' bonds break, as few are new, and as vectors they lie within 0.42 Å of the crystal's on average. A bond that moves by over 1.2 Å counts as broken.", "known_errors": ["We have no measured energy for this sort of ending.", "The crystals' ionisation energies in HSE06, one-shot or self-consistent, against 9 from photoemission on oxides and GaN: 7% off on average (our mark is 10%), and 3 are too large in size; the changes between them are 71% off (mark 50%), and 24 of 27 go the right way. This missed our marks.", "A search with twice the effort, from another seed, found a lower form, by over 0.02 J/m², in 3 of 34 films with an ending or moved ions that keep their phase. The largest gain was 0.09 J/m², or 8% of their mean surface energy.", "The records give the forms so found, but a film with no such start may have missed as much.", "In PBEsol, Quantum ESPRESSO's energies for each area differ from VASP's by 1.1% on average, in 82 of our bare films.", "On average over the 348 of our bare HfO2 films that had both, one-shot HSE06 differs from self-consistent HSE06 by 0.3% in the energy for each area, +0.05 eV (+0.6%) in the ionisation energy and +0.13 eV (+2.5%) in the gap.", "Another code, our DFT code, with its own PAW files, puts the polar, antipolar and tetragonal crystals' r²SCAN+rVV10 energies over the monoclinic's within 2.1 meV per cation of VASP's, and within 3.5%."], "thickness_at_the_crystal's_density_nm": 1.44, "r²SCAN+rVV10_phase": "Of the 78 bonds that its middle has as cut, it has broken 0, and it has made 0 new. As vectors they lie 0.06 Å from the crystal's. The coordination there is 6.7. So it keeps its phase.", "energies": {"about": "The film's energy over that of its crystal and the gases, for the area of its two faces, so it's their mean. The cell takes up 4 HF and gives off 2 H2O, as free molecules at 0 K.", "surface_energy_J_per_m2": {"r²SCAN+rVV10": 0.64, "r²SCAN": 0.419, "PBEsol": 0.402, "LDA": 0.522, "one-shot HSE06": 0.342, "spread_as_percent_of_the_main_value": 47}, "the_compound's_usual_phase": "monoclinic (P2₁/c)", "the_film's_energy_over_that_phase's_crystal_and_the_gases_meV_per_cation": {"r²SCAN+rVV10": 189.2, "r²SCAN": 123.9, "PBEsol": 118.9, "LDA": 154.2, "one-shot HSE06": 100.9}, "coverage": "2.64 × (O replaced by 2 F) per nm²", "energy_of_the_change_from_the_bare_film_eV": {"for": "each (O replaced by 2 F)", "r²SCAN+rVV10": -2.979, "r²SCAN": -2.939, "PBEsol": -2.665, "LDA": -2.83, "one-shot HSE06": -2.776, "methods_agree_on_the_sign": "yes"}}, "r²SCAN+rVV10_stress": {"about": "The film's stress beyond its crystal's, as the mean of its two faces. It's positive where a face would shrink, and x is along the cell's first axis.", "surface_stress_N_per_m": {"xx": -0.69, "yy": 0.99, "xy": 0.34}}, "levels_eV": {"the_top's_vacuum_over_the_bottom's": {"r²SCAN+rVV10": 0.0, "r²SCAN": 0.0, "PBEsol": 0.0, "LDA": 0.0}, "about_the_edges": "Against the vacuum beside each face. The film's own edges are its last filled and first empty levels, wherever in the film they lie. The crystal's edges are those of the bulk, placed by the mean potential at the middle layers' cations, so they leave out surface states and confinement.", "the_film's_own_edges": {"r²SCAN+rVV10": {"top": {"ionisation_energy": 8.38, "electron_affinity": 3.77}, "bottom": {"ionisation_energy": 8.38, "electron_affinity": 3.77}, "gap": 4.6}, "one-shot HSE06": {"top": {"ionisation_energy": 9.14, "electron_affinity": 3.31}, "bottom": {"ionisation_energy": 9.14, "electron_affinity": 3.3}, "gap": 5.84}}, "the_crystal's_edges": {"r²SCAN+rVV10": {"top": {"ionisation_energy": 8.48, "electron_affinity": 3.92}, "bottom": {"ionisation_energy": 8.48, "electron_affinity": 3.92}, "gap": 4.56}, "one-shot HSE06": {"top": {"ionisation_energy": 9.21, "electron_affinity": 3.46}, "bottom": {"ionisation_energy": 9.21, "electron_affinity": 3.46}, "gap": 5.75}}, "change_in_the_crystal's_ionisation_energy_from_the_bare_film_as_the_faces'_mean": {"r²SCAN+rVV10": 2.29, "one-shot HSE06": 2.28, "methods_agree_on_the_sign": "yes"}}, "r²SCAN+rVV10_structure": {"about": "Coordinations are Hoppe's effective ones, with their weighted bond lengths. An anion's charge is Bader's, with its hydrogens'. A face's anions are those down to 1.2 Å under its outer layer of cations.", "space_group_within_0.05_A": "P-1", "its_cut_leaves_two_like_faces": true, "the_crystal": {"coordination": 6.8, "bond_A": 2.125, "bader_charge_e": 2.65, "anions": ["4 O on 3 cations at 2.08 Å, -1.30 e", "4 O on 4 cations at 2.19 Å, -1.35 e"]}, "layers_of_cations_from_the_top": {"coordination": [5.8, 6.8, 6.7, 6.8, 6.8, 6.7, 6.8, 5.8], "bond_A": [2.07, 2.125, 2.119, 2.125, 2.125, 2.119, 2.125, 2.07], "bader_charge_e": [2.64, 2.66, 2.65, 2.65, 2.65, 2.65, 2.66, 2.64]}, "spacings_between_them_A": [1.4, 2.164, 1.48, 2.125, 1.48, 2.164, 1.4], "their_changes_from_the_crystal's_percent": [-6.9, 2.9, -1.6, 1.1, -1.6, 2.9, -6.9], "each_face's_anions_and_any_foreign_ones_inside": {"top": ["1 F on 1 cation at 1.91 Å, -0.70 e", "1 F on 2 cations at 2.13 Å, -0.76 e", "4 O on 3 cations at 2.09 Å, -1.29 e"], "bottom": ["1 F on 1 cation at 1.91 Å, -0.70 e", "1 F on 2 cations at 2.13 Å, -0.76 e", "4 O on 3 cations at 2.09 Å, -1.29 e"]}, "cell_A": [[5.249, 0.0, 0.0], [-0.822, 7.215, 0.0], [0.0, 0.0, 30.2]], "fractional_positions": {"F": "0.1102 0.2247 0.7689; 0.5078 0.9080 0.7111; 0.5195 0.8874 0.2889; 0.9146 0.5713 0.2311", "O": "0.3602 0.5224 0.7129; 0.8820 0.5325 0.7114; 0.0279 0.9982 0.6944; 0.7274 0.2365 0.6717; 0.2526 0.3185 0.6475; 0.8929 0.7243 0.6423; 0.3957 0.7366 0.6413; 0.4677 0.0324 0.5966; 0.9649 0.0416 0.5959; 0.6123 0.4297 0.5924; 0.1280 0.5230 0.5702; 0.8183 0.7590 0.5489; 0.3325 0.8528 0.5274; 0.9789 0.2386 0.5248; 0.4805 0.2478 0.5223; 0.5467 0.5477 0.4777; 0.0483 0.5569 0.4752; 0.6948 0.9427 0.4725; 0.2090 0.0365 0.4510; 0.8991 0.2725 0.4297; 0.4149 0.3659 0.4076; 0.0624 0.7540 0.4040; 0.5596 0.7631 0.4033; 0.6315 0.0590 0.3586; 0.1343 0.0713 0.3576; 0.7745 0.4770 0.3524; 0.2997 0.5591 0.3282; 0.9994 0.7974 0.3055; 0.1451 0.2632 0.2885; 0.6669 0.2731 0.2871", "Hf": "0.0697 0.2946 0.7085; 0.1555 0.7423 0.6959; 0.6029 0.4910 0.6608; 0.7079 0.9714 0.6508; 0.1609 0.7968 0.5865; 0.2537 0.2711 0.5818; 0.6960 0.0126 0.5380; 0.7826 0.4835 0.5322; 0.2446 0.3120 0.4677; 0.3313 0.7829 0.4619; 0.7735 0.5245 0.4181; 0.8663 0.9987 0.4135; 0.3193 0.8242 0.3491; 0.4241 0.3046 0.3391; 0.8716 0.0533 0.3041; 0.9572 0.5011 0.2915"}}, "run_times": ["a crystal's r²SCAN+rVV10 relaxation in VASP, with steps from PET-MAD (12 atoms): 473 s on 16 vCPUs (AMD EPYC).", "a search of the faces with the learned potential PET-MAD, 7 runs (48 to 50 atoms): 112 to 252 s each on 16 vCPUs (AMD EPYC, Intel Xeon).", "a film's r²SCAN+rVV10 relaxation in VASP, with steps from PET-MAD, 2 runs (48 to 50 atoms): 497 to 500 s each on 16 vCPUs (AMD EPYC, Intel Xeon).", "relaxations with the learned potential PET-MAD, 4 runs (48 to 50 atoms): 19 to 38 s each on 8 vCPUs (AMD EPYC, Intel Xeon).", "a film's single points in VASP, in r²SCAN+rVV10, r²SCAN, PBEsol and the LDA, with Bader's charges by critic2, 2 runs (48 to 50 atoms): 893 to 1,108 s each on 16 vCPUs (AMD EPYC, Intel Xeon).", "a film's one-shot HSE06 single point in VASP, after one in r²SCAN+rVV10, 2 runs (48 to 50 atoms): 683 to 991 s each on 16 vCPUs (AMD EPYC).", "a crystal's single points in VASP, in r²SCAN+rVV10, r²SCAN, PBEsol and the LDA, with Bader's charges by critic2 (12 atoms): 161 s on 8 vCPUs (AMD EPYC).", "a crystal's one-shot HSE06 single point in VASP, after one in r²SCAN+rVV10, 2 runs (12 atoms): 135 to 168 s each on 8 vCPUs (AMD EPYC).", "a crystal's single points in VASP, in r²SCAN+rVV10, r²SCAN, PBEsol and the LDA, with Bader's charges by critic2 (12 atoms): 176 s on 16 vCPUs (AMD EPYC).", "a film's HSE06 single point in VASP, after one in r²SCAN+rVV10 (48 atoms): 2,405 s on 32 vCPUs (Intel Xeon).", "a crystal's HSE06 single point in VASP, after one in r²SCAN+rVV10 (12 atoms): 1,142 s on 32 vCPUs (AMD EPYC).", "a molecule's r²SCAN+rVV10 relaxation in VASP, and its single points in the other functionals, 2 runs (2 to 3 atoms): 457 to 496 s each on 16 vCPUs (AMD EPYC)."]}